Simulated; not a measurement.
{"formula": "VAl3", "space_group": "I4/mmm", "property": "lattice thermal conductivity", "of": {"temperature_K": 600}, "method": {"name": "the phonons' Boltzmann equation with three-phonon, four-phonon and isotope scattering but none by electrons, and wave-like tunnelling between branches, on forces from r²SCAN", "program": "The DFT code, phono3py 4.13 and FourPhonon 1.3, with our own scripts for the force constants", "known_error": "In our test on six metals, against the lattice's part in published calculations that have the electrons' scattering, three came within 15% and three were about 2 to 4 times too high, and four carbides and nitrides that we checked for their high values were 4 to 9 times too high."}, "notes": ["The conductivity is a mean over directions, for the perfect lattice as it is at 0 K, whether or not that survives to this temperature.", "The force constants were fitted to the forces in 96 randomly displaced supercells, without the long-range forces of Born charges, which need a gap.", "In r²SCAN the crystal has no gap, or one of under 0.1 eV. Heat that electrons carry, which is most of a good metal's, is left out, and so is their scattering of phonons. In our test, InAs, InSb and black phosphorus, whose calculated gaps are under 0.1 eV, came within 13% of their measured conductivities. Cu, TiC and θ-TaN came within 15% of the lattice's part in published calculations that have that scattering, but W was 4 times as high. Al was about 2 to 3.5 times as high as published even without it.", "The strongest bonds set the cubic forces' share, which says little of a loosely held atom.", "The carriers' medians are weighted by the heat that each mode carries, and that of the free path needn't be the product of the other two. These medians follow whichever modes still carry the heat, so more scattering can raise them.", "Branches are counted from the lowest at each wavevector.", "The phonons' mesh has 4,046 wavevectors, and a listed mode's share of the heat is that of all its equivalent wavevectors together. The modes nearest Γ also stand for the longer waves that the mesh misses, so their shares, and those of the lowest frequencies, depend on the mesh. The four-phonon rates are sampled at random, so the lifetime and share of a mode that is scattered mostly that way can be far off.", "Tunnelling between branches is in the conductivity, and is left out of the shares of the heat and of the medians. Tunnelling isn't calculated again for any figure in grains, with one isotope or without four-phonon scattering.", "The grains' walls are taken to scatter every phonon.", "The heat capacity and the diffusivity too are the vibrations' alone.", "The supercells' electrons are smeared by 0.2 eV, which weakens any anomaly that comes from the Fermi surface.", "Wavevectors q are in the reciprocal axes of the conventional cell."], "caution": "The crystal's structure or ground state is in some doubt; see the notes after the results.", "values": {"conductivity_W_per_m_K": 19, "conductivity_by_axis_W_per_m_K": {"a": 22, "b": 22, "c": 12}, "isotopically_pure_conductivity_W_per_m_K": 19, "conductivity_in_100_nm_grains_W_per_m_K": 15, "lattice_thermal_diffusivity_mm2_per_s": 6.8, "isochoric_heat_capacity_MJ_per_m3_K": 2.75, "heat_carriers": {"median_free_path_nm": 16, "median_speed_km_per_s": 4.0, "median_lifetime_ps": 4.2, "percent_of_heat_capacity_that_carries_half_the_heat": 7.4}, "frequency_below_which_heat_is_carried_cm-1": {"50%": 213, "90%": 316}, "percent_of_heat_by_frequency_cm-1": {"0 to 50": 5, "50 to 100": 9, "100 to 150": 13, "150 to 200": 18, "200 to 250": 20, "250 to 300": 21, "300 to 350": 10, "over 350": 4}, "percent_of_heat_by_branch": {"1": 15, "2": 20, "3": 24, "4": 6, "5": 9, "6": 5, "7 to 12": 22}, "modes_that_carry_the_most_heat": [{"branch": 3, "at": "q = (1/17, 0, 0)", "equivalent_wavevectors": 4, "frequency_cm-1": 41, "speed_km_per_s": 7.8, "lifetime_ps": 31, "percent_of_heat": 1.3}, {"branch": 3, "at": "q = (1/17, 0, 1/7)", "equivalent_wavevectors": 8, "frequency_cm-1": 66, "speed_km_per_s": 8.3, "lifetime_ps": 11, "percent_of_heat": 1.0}, {"branch": 1, "at": "q = (1/17, 0, 1/7)", "equivalent_wavevectors": 8, "frequency_cm-1": 41, "speed_km_per_s": 5.2, "lifetime_ps": 22, "percent_of_heat": 0.7}, {"branch": 3, "at": "q = (0, 0, 1/7)", "equivalent_wavevectors": 2, "frequency_cm-1": 51, "speed_km_per_s": 8.6, "lifetime_ps": 25, "percent_of_heat": 0.7}, {"branch": 3, "at": "q = (2/17, 1/17, 1/7)", "equivalent_wavevectors": 16, "frequency_cm-1": 111, "speed_km_per_s": 8.2, "lifetime_ps": 5.2, "percent_of_heat": 0.7}, {"branch": 3, "at": "q = (3/17, 1/17, 1/7)", "equivalent_wavevectors": 16, "frequency_cm-1": 144, "speed_km_per_s": 7.8, "lifetime_ps": 5.4, "percent_of_heat": 0.6}, {"branch": 1, "at": "q = (1/17, 0, 0)", "equivalent_wavevectors": 4, "frequency_cm-1": 28, "speed_km_per_s": 5.3, "lifetime_ps": 27, "percent_of_heat": 0.5}, {"branch": 3, "at": "q = (1/17, 1/17, 0)", "equivalent_wavevectors": 4, "frequency_cm-1": 67, "speed_km_per_s": 8.9, "lifetime_ps": 10, "percent_of_heat": 0.5}], "heat_capacity_weighted_anharmonic_linewidth_percent_of_frequency": 0.83, "cubic_forces_at_classical_thermal_displacements_percent_of_harmonic": 16, "four_phonon_percent_of_heat_carrying_phonons_scattering": 23, "tunnelling_percent_of_conductivity": 2}, "structure": {"cell": {"a": 3.744, "c": 8.24}, "sites": [["V", "2a", 0, 0, 0], ["Al", "2b", 0, 0, 0.5], ["Al", "4d", 0, 0.5, 0.25]], "relaxed_in": "r²SCAN", "starting_structure": "a calculated one from the Materials Project"}, "ground_state": {"method": "r²SCAN", "program": "dft", "energy_above_hull_meV_per_atom": 0, "magnetic_order": "none"}, "notes_on_the_results": {"notes": ["The conductivity would be 44% higher without four-phonon scattering, and 2% lower in the relaxation-time approximation.", "Our own correction for the longest sound waves, which phono3py's mesh samples poorly, gives 3% of the conductivity.", "A separate calculation of its harmonic spectrum, by frozen waves, found no imaginary mode at its own wavevectors.", "The remaining notes are on the crystal's structure and ground state.", "The ground state's bands, in r²SCAN, touch or overlap only slightly, and that functional can close a real gap."]}, "run_times": {"this_property": ["Drawing of randomly displaced supercells: 1 s on 4 vCPUs (AMD EPYC).", "r²SCAN single point, 84 runs: from 5 s (20 atoms, 60 k-points) to 28 s (28 atoms, 63 k-points) on 16 vCPUs, summing to 17 min.", "r²SCAN single point, 16 runs: from 11 s (16 atoms, 75 k-points) to 44 s (20 atoms, 50 k-points) on 4 vCPUs (AMD EPYC), summing to 6.9 min.", "phono3py and FourPhonon, phonon Boltzmann transport with three-phonon scattering and randomly sampled four-phonon processes, after a fit of force constants to given forces (4 atoms, 4,046 three-phonon q-points): 2.9 min on 16 vCPUs (AMD EPYC).", "Together these used 5.8 vCPU-hours."]}}